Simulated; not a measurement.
{"material": "amorphous BeSiO₃ on 4H-SiC", "family": "amorphous insulators on GaN and silicon carbide", "design": {"channel": "4H-SiC", "host": "Be", "guest": "Si", "share": 0.5, "nitrogen": 0}, "what": "one periodic stack of amorphous BeSiO₃ and 4H-SiC(0001), with two interfaces", "formula": "Be24C120H24O84Si144", "method": "Quenched from the melt with the learned potential PET-MAD, and partly relaxed in r²SCAN with the channel's inner planes held. The barriers use this stack's line-up, HSE06 edges for the channel, and dielectric-dependent PBE0 edges for the vibrating glass. The channel is two mirrored halves, whose backs are capped with hydrogen and face each other across a gap.", "check_against_measurements": {"summary": "Barriers for holes were compared with 18 photoemission values from three groups, mostly of simple oxides on GaN. A change of insulator within one group's values was 0.63 eV off, against 1.03 eV for predicting no change, but among the metal oxides alone it was hardly better than predicting no change. Barriers for electrons failed the same check (1.6 eV off, no better than no change), and oxynitrides, the interface's own dipole and the other properties are unchecked.", "properties": {"barrier for holes": {"bar": "missed, with an error in a change of 0.63 eV, where 0.5 was allowed and predicting no change gives 1.03", "least_change_taken_as_resolved": "0.65 eV"}}, "failed": {"barrier for electrons": "an error in a change of 1.63 eV, against a bar of 0.50 and 1.60 for predicting no change"}}, "known_limit": "Against 12 measured cases on GaN and SiC, ten of this method's conduction edges were within about 0.8 eV, as often high as low. MgO's was about 3 eV too low, and that of an oxide of Al and Ti 1.5 eV too high. So a change in the barrier for electrons between insulators was no better than predicting none.", "caveats": ["By our own rule, a cell is partly crystallised if its cations' strongest Bragg peak is over half a perfect crystal's. Glassy ones have 0.15 to 0.4 of it, and some lie between.", "The hybrid's gaps of these glasses can miss those of real films by about 2 eV either way. Silica's is 9.9 eV against a measured 8.9 (Afanas'ev and Stesmans, 2000), and MgO's barriers on GaN are 2.3 eV for holes and 0.1 for electrons, against a measured 1.2 and 2.8 (Supardan and colleagues, 2019)."], "against_photoemission": "This very pair wasn't compared. In the check's SiO₂ on 4H-SiC, the insulator's conduction edge over the channel's valence edge is 0.13 eV above one group's measured value, and the barrier for holes is 0.88 eV above one group's measured value. This design may miss by another amount.", "quench_ps": 14.1, "partly_crystallised": false, "strongest_bragg_peak_of_the_cations": 0.153, "barriers_ev": {"electrons": 2.542, "holes": 3.304}, "r2scan_gap_at_one_k_point_ev": 1.947, "largest_force_left_ev_angstrom": 0.134, "structure_from_learned_potential": {"lattice_angstrom": [[9.228, 5.328, 0.0], [-9.228, 5.328, 0.0], [0.0, 0.0, 46.364]], "sites_fractional": [["Si", 0.0069, 0.5078, 0.5891], ["Si", 0.1727, 0.8352, 0.5923], ["Si", 0.0003, 0.0052, 0.5907], ["Si", 0.1705, 0.3442, 0.5897], ["Si", 0.3385, 0.6752, 0.59], ["Si", 0.3377, 0.1734, 0.5843], ["Si", 0.501, 0.5136, 0.5926], ["Si", 0.6695, 0.8497, 0.593], ["Si", 0.5062, 0.0119, 0.5927], ["Si", 0.6767, 0.3508, 0.5923], ["Si", 0.848, 0.6854, 0.594], ["Si", 0.8398, 0.1779, 0.5907], ["C", 0.1719, 0.6728, 0.5763], ["C", 0.3369, 0.0059, 0.578], ["C", 0.1698, 0.1738, 0.5782], ["C", 0.3365, 0.5076, 0.5765], ["C", 0.503, 0.8439, 0.5774], ["C", 0.5041, 0.3435, 0.579], ["C", 0.6741, 0.6784, 0.5802], ["C", 0.8369, 0.0095, 0.5773], ["C", 0.672, 0.1787, 0.5787], ["C", 0.8411, 0.5141, 0.5781], ["C", 0.0095, 0.8436, 0.5776], ["C", 0.0037, 0.3399, 0.5755], ["Si", 0.1673, 0.6674, 0.5363], ["Si", 0.3336, 0.9999, 0.5365], ["Si", 0.1663, 0.1673, 0.5362], ["Si", 0.3338, 0.5018, 0.5364], ["Si", 0.5009, 0.8353, 0.537], ["Si", 0.5013, 0.3356, 0.5366], ["Si", 0.6684, 0.6694, 0.5382], ["Si", 0.8331, 0.0009, 0.5369], ["Si", 0.6679, 0.1687, 0.5374], ["Si", 0.8348, 0.503, 0.5372], ["Si", 0.0009, 0.834, 0.5371], ["Si", 0.0003, 0.3343, 0.5359], ["C", 0.1667, 0.5, 0.5233], ["C", 0.3333, 0.8333, 0.5233], ["C", 0.1667, 1.0, 0.5233], ["C", 0.3333, 0.3333, 0.5233], ["C", 0.5, 0.6667, 0.5233], ["C", 0.5, 0.1667, 0.5233], ["C", 0.6667, 0.5, 0.5233], ["C", 0.8333, 0.8333, 0.5233], ["C", 0.6667, 1.0, 0.5233], ["C", 0.8333, 0.3333, 0.5233], ["C", 0.0, 0.6667, 0.5233], ["C", 0.0, 0.1667, 0.5233], ["Si", 0.1667, 0.5, 0.4824], ["Si", 0.3333, 0.8333, 0.4824], ["Si", 0.1667, 1.0, 0.4824], ["Si", 0.3333, 0.3333, 0.4824], ["Si", 0.5, 0.6667, 0.4824], ["Si", 0.5, 0.1667, 0.4824], ["Si", 0.6667, 0.5, 0.4824], ["Si", 0.8333, 0.8333, 0.4824], ["Si", 0.6667, 1.0, 0.4824], ["Si", 0.8333, 0.3333, 0.4824], ["Si", 0.0, 0.6667, 0.4824], ["Si", 0.0, 0.1667, 0.4824], ["C", 0.1667, 0.6667, 0.4688], ["C", 0.3333, 0.0, 0.4688], ["C", 0.1667, 0.1667, 0.4688], ["C", 0.3333, 0.5, 0.4688], ["C", 0.5, 0.8333, 0.4688], ["C", 0.5, 0.3333, 0.4688], ["C", 0.6667, 0.6667, 0.4688], ["C", 0.8333, 0.0, 0.4688], ["C", 0.6667, 0.1667, 0.4688], ["C", 0.8333, 0.5, 0.4688], ["C", 0.0, 0.8333, 0.4688], ["C", 0.0, 0.3333, 0.4688], ["Si", 0.1667, 0.6667, 0.4281], ["Si", 0.3333, 0.0, 0.4281], ["Si", 0.1667, 0.1667, 0.4281], ["Si", 0.3333, 0.5, 0.4281], ["Si", 0.5, 0.8333, 0.4281], ["Si", 0.5, 0.3333, 0.4281], ["Si", 0.6667, 0.6667, 0.4281], ["Si", 0.8333, 0.0, 0.4281], ["Si", 0.6667, 0.1667, 0.4281], ["Si", 0.8333, 0.5, 0.4281], ["Si", 0.0, 0.8333, 0.4281], ["Si", 0.0, 0.3333, 0.4281], ["C", 1.0, 0.5, 0.4147], ["C", 0.1667, 0.8333, 0.4147], ["C", 0.0, 0.0, 0.4147], ["C", 0.1667, 0.3333, 0.4147], ["C", 0.3333, 0.6667, 0.4147], ["C", 0.3333, 0.1667, 0.4147], ["C", 0.5, 0.5, 0.4147], ["C", 0.6667, 0.8333, 0.4147], ["C", 0.5, 1.0, 0.4147], ["C", 0.6667, 0.3333, 0.4147], ["C", 0.8333, 0.6667, 0.4147], ["C", 0.8333, 0.1667, 0.4147], ["Si", 1.0, 0.5, 0.3738], ["Si", 0.1667, 0.8333, 0.3738], ["Si", 0.0, 0.0, 0.3738], ["Si", 0.1667, 0.3333, 0.3738], ["Si", 0.3333, 0.6667, 0.3738], ["Si", 0.3333, 0.1667, 0.3738], ["Si", 0.5, 0.5, 0.3738], ["Si", 0.6667, 0.8333, 0.3738], ["Si", 0.5, 1.0, 0.3738], ["Si", 0.6667, 0.3333, 0.3738], ["Si", 0.8333, 0.6667, 0.3738], ["Si", 0.8333, 0.1667, 0.3738], ["C", 0.1667, 0.6667, 0.3602], ["C", 0.3333, 0.0, 0.3602], ["C", 0.1667, 0.1667, 0.3602], ["C", 0.3333, 0.5, 0.3602], ["C", 0.5, 0.8333, 0.3602], ["C", 0.5, 0.3333, 0.3602], ["C", 0.6667, 0.6667, 0.3602], ["C", 0.8333, 0.0, 0.3602], ["C", 0.6667, 0.1667, 0.3602], ["C", 0.8333, 0.5, 0.3602], ["C", 0.0, 0.8333, 0.3602], ["C", 0.0, 0.3333, 0.3602], ["H", 0.1667, 0.6667, 0.3372], ["H", 0.3333, 0.0, 0.3372], ["H", 0.1667, 0.1667, 0.3372], ["H", 0.3333, 0.5, 0.3372], ["H", 0.5, 0.8333, 0.3372], ["H", 0.5, 0.3333, 0.3372], ["H", 0.6667, 0.6667, 0.3372], ["H", 0.8333, 0.0, 0.3372], ["H", 0.6667, 0.1667, 0.3372], ["H", 0.8333, 0.5, 0.3372], ["H", 0.0, 0.8333, 0.3372], ["H", 0.0, 0.3333, 0.3372], ["Si", 0.0014, 0.5037, 0.9989], ["Si", 0.1649, 0.8321, 0.9999], ["Si", 0.9993, 0.9955, 0.0007], ["Si", 0.1596, 0.3217, 0.0019], ["Si", 0.335, 0.6698, 0.0011], ["Si", 0.3266, 0.161, 0.0009], ["Si", 0.4887, 0.4965, 0.9983], ["Si", 0.665, 0.833, 0.9993], ["Si", 0.4983, 0.0001, 0.001], ["Si", 0.6687, 0.3352, 0.9984], ["Si", 0.8292, 0.6632, 0.9986], ["Si", 0.8272, 0.1627, 0.0001], ["C", 0.1674, 0.6671, 0.0133], ["C", 0.3325, 0.9987, 0.0142], ["C", 0.1636, 0.1611, 0.0158], ["C", 0.326, 0.4971, 0.0134], ["C", 0.4994, 0.8345, 0.0143], ["C", 0.4971, 0.3329, 0.0114], ["C", 0.6603, 0.6624, 0.0121], ["C", 0.8327, 0.9981, 0.0133], ["C", 0.6633, 0.1664, 0.0136], ["C", 0.834, 0.5001, 0.0131], ["C", 0.9965, 0.8288, 0.0134], ["C", 0.9965, 0.3323, 0.0126], ["Si", 0.1666, 0.6667, 0.0542], ["Si", 0.3334, 0.9999, 0.0545], ["Si", 0.1661, 0.1654, 0.0553], ["Si", 0.3323, 0.4997, 0.0544], ["Si", 0.5, 0.8337, 0.0546], ["Si", 0.4999, 0.3338, 0.0534], ["Si", 0.6654, 0.6656, 0.0534], ["Si", 0.8333, 0.9995, 0.0541], ["Si", 0.6659, 0.1667, 0.0542], ["Si", 0.8336, 0.5001, 0.0538], ["Si", 0.9991, 0.8324, 0.054], ["Si", 0.9991, 0.3334, 0.054], ["C", 0.1667, 0.5, 0.0678], ["C", 0.3333, 0.8333, 0.0678], ["C", 0.1667, 1.0, 0.0678], ["C", 0.3333, 0.3333, 0.0678], ["C", 0.5, 0.6667, 0.0678], ["C", 0.5, 0.1667, 0.0678], ["C", 0.6667, 0.5, 0.0678], ["C", 0.8333, 0.8333, 0.0678], ["C", 0.6667, 1.0, 0.0678], ["C", 0.8333, 0.3333, 0.0678], ["C", 0.0, 0.6667, 0.0678], ["C", 0.0, 0.1667, 0.0678], ["Si", 0.1667, 0.5, 0.1086], ["Si", 0.3333, 0.8333, 0.1086], ["Si", 0.1667, 1.0, 0.1086], ["Si", 0.3333, 0.3333, 0.1086], ["Si", 0.5, 0.6667, 0.1086], ["Si", 0.5, 0.1667, 0.1086], ["Si", 0.6667, 0.5, 0.1086], ["Si", 0.8333, 0.8333, 0.1086], ["Si", 0.6667, 1.0, 0.1086], ["Si", 0.8333, 0.3333, 0.1086], ["Si", 0.0, 0.6667, 0.1086], ["Si", 0.0, 0.1667, 0.1086], ["C", 0.1667, 0.6667, 0.1222], ["C", 0.3333, 0.0, 0.1222], ["C", 0.1667, 0.1667, 0.1222], ["C", 0.3333, 0.5, 0.1222], ["C", 0.5, 0.8333, 0.1222], ["C", 0.5, 0.3333, 0.1222], ["C", 0.6667, 0.6667, 0.1222], ["C", 0.8333, 0.0, 0.1222], ["C", 0.6667, 0.1667, 0.1222], ["C", 0.8333, 0.5, 0.1222], ["C", 0.0, 0.8333, 0.1222], ["C", 0.0, 0.3333, 0.1222], ["Si", 0.1667, 0.6667, 0.1629], ["Si", 0.3333, 0.0, 0.1629], ["Si", 0.1667, 0.1667, 0.1629], ["Si", 0.3333, 0.5, 0.1629], ["Si", 0.5, 0.8333, 0.1629], ["Si", 0.5, 0.3333, 0.1629], ["Si", 0.6667, 0.6667, 0.1629], ["Si", 0.8333, 0.0, 0.1629], ["Si", 0.6667, 0.1667, 0.1629], ["Si", 0.8333, 0.5, 0.1629], ["Si", 0.0, 0.8333, 0.1629], ["Si", 0.0, 0.3333, 0.1629], ["C", 1.0, 0.5, 0.1764], ["C", 0.1667, 0.8333, 0.1764], ["C", 0.0, 0.0, 0.1764], ["C", 0.1667, 0.3333, 0.1764], ["C", 0.3333, 0.6667, 0.1764], ["C", 0.3333, 0.1667, 0.1764], ["C", 0.5, 0.5, 0.1764], ["C", 0.6667, 0.8333, 0.1764], ["C", 0.5, 1.0, 0.1764], ["C", 0.6667, 0.3333, 0.1764], ["C", 0.8333, 0.6667, 0.1764], ["C", 0.8333, 0.1667, 0.1764], ["Si", 1.0, 0.5, 0.2172], ["Si", 0.1667, 0.8333, 0.2172], ["Si", 0.0, 0.0, 0.2172], ["Si", 0.1667, 0.3333, 0.2172], ["Si", 0.3333, 0.6667, 0.2172], ["Si", 0.3333, 0.1667, 0.2172], ["Si", 0.5, 0.5, 0.2172], ["Si", 0.6667, 0.8333, 0.2172], ["Si", 0.5, 1.0, 0.2172], ["Si", 0.6667, 0.3333, 0.2172], ["Si", 0.8333, 0.6667, 0.2172], ["Si", 0.8333, 0.1667, 0.2172], ["C", 0.1667, 0.6667, 0.2308], ["C", 0.3333, 0.0, 0.2308], ["C", 0.1667, 0.1667, 0.2308], ["C", 0.3333, 0.5, 0.2308], ["C", 0.5, 0.8333, 0.2308], ["C", 0.5, 0.3333, 0.2308], ["C", 0.6667, 0.6667, 0.2308], ["C", 0.8333, 0.0, 0.2308], ["C", 0.6667, 0.1667, 0.2308], ["C", 0.8333, 0.5, 0.2308], ["C", 0.0, 0.8333, 0.2308], ["C", 0.0, 0.3333, 0.2308], ["H", 0.1667, 0.6667, 0.2539], ["H", 0.3333, 0.0, 0.2539], ["H", 0.1667, 0.1667, 0.2539], ["H", 0.3333, 0.5, 0.2539], ["H", 0.5, 0.8333, 0.2539], ["H", 0.5, 0.3333, 0.2539], ["H", 0.6667, 0.6667, 0.2539], ["H", 0.8333, 0.0, 0.2539], ["H", 0.6667, 0.1667, 0.2539], ["H", 0.8333, 0.5, 0.2539], ["H", 0.0, 0.8333, 0.2539], ["H", 0.0, 0.3333, 0.2539], ["O", 0.7271, 0.5945, 0.7625], ["O", 0.1535, 0.2861, 0.9672], ["O", 0.0299, 0.7393, 0.8589], ["O", 0.3872, 0.182, 0.8748], ["O", 0.6727, 0.697, 0.7162], ["O", 0.0288, 0.3659, 0.6716], ["O", 0.0027, 0.2192, 0.8701], ["Be", 0.5922, 0.9595, 0.7671], ["Be", 0.0748, 0.4913, 0.7465], ["O", 0.4724, 0.4382, 0.7318], ["Be", 0.8918, 0.2023, 0.9386], ["O", 0.62, 0.1838, 0.9181], ["Be", 0.8627, 0.7956, 0.8974], ["O", 0.049, 0.3198, 0.7501], ["O", 0.1834, 0.0013, 0.7236], ["O", 0.8625, 0.2073, 0.626], ["Be", 0.0673, 0.3122, 0.7813], ["O", 0.427, 0.0366, 0.8232], ["O", 0.7166, 0.7258, 0.9162], ["Si", 0.3394, 0.3968, 0.8108], ["Si", 0.3385, 0.912, 0.7997], ["Be", 0.2306, 0.7158, 0.6428], ["Si", 0.0111, 0.3484, 0.6376], ["Si", 0.1391, 0.9439, 0.7554], ["O", 0.6662, 0.8816, 0.6266], ["O", 0.8107, 0.1581, 0.9657], ["O", 0.9199, 0.7053, 0.8049], ["Si", 0.1476, 0.0841, 0.6983], ["O", 0.9072, 0.0648, 0.8142], ["O", 0.4309, 0.8341, 0.7859], ["O", 0.6893, 0.3923, 0.626], ["O", 0.0938, 0.968, 0.6709], ["O", 0.3158, 0.2262, 0.6953], ["O", 0.1869, 0.8158, 0.6262], ["Be", 0.9703, 0.2113, 0.7242], ["Si", 0.1244, 0.1492, 0.9466], ["Be", 0.7981, 0.6586, 0.9336], ["Si", 0.0555, 0.7998, 0.8264], ["Be", 0.846, 0.1886, 0.8677], ["O", 0.8504, 0.4587, 0.8651], ["O", 0.5671, 0.3172, 0.8421], ["O", 0.6889, 0.0699, 0.7891], ["Si", 0.6438, 0.0854, 0.7112], ["O", 0.5571, 0.4929, 0.8836], ["O", 0.2146, 0.1644, 0.9178], ["Be", 0.596, 0.3741, 0.8081], ["Si", 0.1633, 0.5124, 0.6903], ["O", 0.3494, 0.3783, 0.8456], ["Be", 0.6272, 0.9069, 0.8922], ["O", 0.525, 0.8984, 0.9184], ["O", 0.5948, 0.773, 0.8743], ["O", 0.1503, 0.3401, 0.6247], ["O", 0.7471, 0.3916, 0.807], ["Be", 0.7583, 0.3572, 0.8405], ["Si", 0.6714, 0.3963, 0.6611], ["Be", 0.4459, 0.6283, 0.6423], ["O", 0.3325, 0.5411, 0.8032], ["O", 0.1864, 0.4676, 0.9329], ["O", 0.4444, 0.4881, 0.9631], ["O", 0.04, 0.4931, 0.7139], ["Si", 0.0585, 0.0742, 0.8051], ["O", 0.2941, 0.1341, 0.966], ["O", 0.0167, 0.0022, 0.9652], ["O", 0.8041, 0.4076, 0.678], ["Si", 0.8168, 0.1524, 0.8107], ["O", 0.5435, 0.7183, 0.6685], ["Be", 0.5232, 0.8424, 0.9517], ["O", 0.5033, 0.0276, 0.6267], ["O", 0.9823, 0.141, 0.9261], ["O", 0.8217, 0.2091, 0.7125], ["Si", 0.5731, 0.6465, 0.8955], ["O", 0.2831, 0.9699, 0.7729], ["Be", 0.5498, 0.0951, 0.656], ["O", 0.5289, 0.2303, 0.665], ["Si", 0.464, 0.3536, 0.8637], ["Si", 0.9534, 0.8763, 0.6498], ["Be", 0.6167, 0.8873, 0.6578], ["O", 0.5374, 0.1511, 0.7151], ["O", 0.8887, 0.6676, 0.9052], ["O", 0.4333, 0.6023, 0.9147], ["O", 0.0207, 0.5287, 0.9638], ["O", 0.9897, 0.0018, 0.6255], ["O", 0.0726, 0.5897, 0.9032], ["Si", 0.9445, 0.0854, 0.892], ["Si", 0.667, 0.6827, 0.6818], ["O", 0.1694, 0.2595, 0.8019], ["Si", 0.5007, 0.0314, 0.9291], ["O", 0.2292, 0.6038, 0.7579], ["O", 0.8261, 0.6593, 0.9642], ["O", 0.6408, 0.5254, 0.6714], ["O", 0.9433, 0.3141, 0.7992], ["Be", 0.455, 0.2015, 0.6964], ["O", 0.012, 0.7784, 0.7522], ["O", 0.48, 0.5237, 0.6264], ["O", 0.4943, 0.9846, 0.9642], ["O", 0.8948, 0.3381, 0.9254], ["O", 0.888, 0.7255, 0.6288], ["O", 0.4693, 0.3854, 0.7965], ["O", 0.9392, 0.5196, 0.7664], ["O", 0.2806, 0.4686, 0.6986], ["O", 0.6088, 0.9646, 0.7352], ["Be", 0.3513, 0.3836, 0.7093], ["O", 0.3423, 0.6757, 0.6255], ["O", 0.7718, 0.0524, 0.8894], ["O", 0.5204, 0.6723, 0.7625], ["O", 0.0357, 0.134, 0.7075], ["O", 0.3652, 0.6846, 0.9643], ["O", 0.0941, 0.9729, 0.826], ["O", 0.8166, 0.8239, 0.6711], ["Be", 0.8728, 0.4058, 0.7895], ["O", 0.7666, 0.1992, 0.841], ["Si", 0.3515, 0.5458, 0.9445], ["Be", 0.4542, 0.1435, 0.8459], ["Be", 0.8946, 0.3679, 0.6968], ["Si", 0.3717, 0.6558, 0.7757], ["O", 0.1777, 0.842, 0.9653], ["Be", 0.3097, 0.1167, 0.9041], ["Si", 0.9581, 0.604, 0.8817], ["O", 0.955, 0.9444, 0.8868], ["O", 0.0663, 0.0275, 0.7725], ["Si", 0.0476, 0.4898, 0.9313], ["O", 0.0185, 0.4952, 0.6242], ["O", 0.34, 0.0076, 0.9216], ["O", 0.6498, 0.8382, 0.965], ["O", 0.1931, 0.7869, 0.815], ["Be", 0.7346, 0.2927, 0.9387], ["Be", 0.258, 0.9858, 0.9515], ["O", 0.6117, 0.016, 0.6763], ["Si", 0.5927, 0.5923, 0.7436], ["O", 0.6819, 0.3411, 0.964], ["O", 0.2173, 0.6575, 0.6726], ["Si", 0.8937, 0.6452, 0.771]]}, "structure_after_r2scan": {"lattice_angstrom": [[9.228, 5.328, 0.0], [-9.228, 5.328, 0.0], [0.0, 0.0, 46.364]], "sites_fractional": [["Si", 0.0048, 0.5027, 0.5894], ["Si", 0.1713, 0.8299, 0.5927], ["Si", 0.9984, 0.9995, 0.591], ["Si", 0.169, 0.3394, 0.5895], ["Si", 0.3373, 0.6705, 0.5901], ["Si", 0.3361, 0.1693, 0.5846], ["Si", 0.4995, 0.5079, 0.5924], ["Si", 0.6678, 0.8436, 0.593], ["Si", 0.5049, 0.0072, 0.5925], ["Si", 0.6741, 0.344, 0.5922], ["Si", 0.8451, 0.6789, 0.5935], ["Si", 0.8372, 0.1724, 0.5903], ["C", 0.1702, 0.668, 0.5766], ["C", 0.3352, 0.0017, 0.5782], ["C", 0.1678, 0.1691, 0.5782], ["C", 0.3352, 0.5034, 0.5765], ["C", 0.5017, 0.8394, 0.5775], ["C", 0.5032, 0.3393, 0.5788], ["C", 0.6723, 0.6736, 0.58], ["C", 0.8355, 0.0047, 0.5775], ["C", 0.6702, 0.174, 0.5784], ["C", 0.8389, 0.5087, 0.5783], ["C", 0.0081, 0.8389, 0.5777], ["C", 0.0021, 0.3357, 0.5755], ["Si", 0.167, 0.6666, 0.5365], ["Si", 0.3331, 0.9991, 0.5366], ["Si", 0.1661, 0.1665, 0.5362], ["Si", 0.3335, 0.5012, 0.5365], ["Si", 0.5007, 0.8345, 0.5371], ["Si", 0.501, 0.3348, 0.5366], ["Si", 0.668, 0.6685, 0.5382], ["Si", 0.8329, 0.0, 0.537], ["Si", 0.6676, 0.1679, 0.5373], ["Si", 0.8346, 0.502, 0.5373], ["Si", 0.001, 0.8334, 0.5372], ["Si", 0.0002, 0.3339, 0.536], ["C", 0.1667, 0.5, 0.5233], ["C", 0.3333, 0.8333, 0.5233], ["C", 0.1667, 1.0, 0.5233], ["C", 0.3333, 0.3333, 0.5233], ["C", 0.5, 0.6667, 0.5233], ["C", 0.5, 0.1667, 0.5233], ["C", 0.6667, 0.5, 0.5233], ["C", 0.8333, 0.8333, 0.5233], ["C", 0.6667, 1.0, 0.5233], ["C", 0.8333, 0.3333, 0.5233], ["C", 0.0, 0.6667, 0.5233], ["C", 0.0, 0.1667, 0.5233], ["Si", 0.1667, 0.5, 0.4824], ["Si", 0.3333, 0.8333, 0.4824], ["Si", 0.1667, 1.0, 0.4824], ["Si", 0.3333, 0.3333, 0.4824], ["Si", 0.5, 0.6667, 0.4824], ["Si", 0.5, 0.1667, 0.4824], ["Si", 0.6667, 0.5, 0.4824], ["Si", 0.8333, 0.8333, 0.4824], ["Si", 0.6667, 1.0, 0.4824], ["Si", 0.8333, 0.3333, 0.4824], ["Si", 0.0, 0.6667, 0.4824], ["Si", 0.0, 0.1667, 0.4824], ["C", 0.1667, 0.6667, 0.4688], ["C", 0.3333, 0.0, 0.4688], ["C", 0.1667, 0.1667, 0.4688], ["C", 0.3333, 0.5, 0.4688], ["C", 0.5, 0.8333, 0.4688], ["C", 0.5, 0.3333, 0.4688], ["C", 0.6667, 0.6667, 0.4688], ["C", 0.8333, 0.0, 0.4688], ["C", 0.6667, 0.1667, 0.4688], ["C", 0.8333, 0.5, 0.4688], ["C", 0.0, 0.8333, 0.4688], ["C", 0.0, 0.3333, 0.4688], ["Si", 0.1667, 0.6667, 0.4281], ["Si", 0.3333, 0.0, 0.4281], ["Si", 0.1667, 0.1667, 0.4281], ["Si", 0.3333, 0.5, 0.4281], ["Si", 0.5, 0.8333, 0.4281], ["Si", 0.5, 0.3333, 0.4281], ["Si", 0.6667, 0.6667, 0.4281], ["Si", 0.8333, 0.0, 0.4281], ["Si", 0.6667, 0.1667, 0.4281], ["Si", 0.8333, 0.5, 0.4281], ["Si", 0.0, 0.8333, 0.4281], ["Si", 0.0, 0.3333, 0.4281], ["C", 1.0, 0.5, 0.4147], ["C", 0.1667, 0.8333, 0.4147], ["C", 0.0, 0.0, 0.4147], ["C", 0.1667, 0.3333, 0.4147], ["C", 0.3333, 0.6667, 0.4147], ["C", 0.3333, 0.1667, 0.4147], ["C", 0.5, 0.5, 0.4147], ["C", 0.6667, 0.8333, 0.4147], ["C", 0.5, 1.0, 0.4147], ["C", 0.6667, 0.3333, 0.4147], ["C", 0.8333, 0.6667, 0.4147], ["C", 0.8333, 0.1667, 0.4147], ["Si", 1.0, 0.5, 0.3738], ["Si", 0.1667, 0.8333, 0.3738], ["Si", 0.0, 0.0, 0.3738], ["Si", 0.1667, 0.3333, 0.3738], ["Si", 0.3333, 0.6667, 0.3738], ["Si", 0.3333, 0.1667, 0.3738], ["Si", 0.5, 0.5, 0.3738], ["Si", 0.6667, 0.8333, 0.3738], ["Si", 0.5, 1.0, 0.3738], ["Si", 0.6667, 0.3333, 0.3738], ["Si", 0.8333, 0.6667, 0.3738], ["Si", 0.8333, 0.1667, 0.3738], ["C", 0.1667, 0.6667, 0.3602], ["C", 0.3333, 0.0, 0.3602], ["C", 0.1667, 0.1667, 0.3602], ["C", 0.3333, 0.5, 0.3602], ["C", 0.5, 0.8333, 0.3602], ["C", 0.5, 0.3333, 0.3602], ["C", 0.6667, 0.6667, 0.3602], ["C", 0.8333, 0.0, 0.3602], ["C", 0.6667, 0.1667, 0.3602], ["C", 0.8333, 0.5, 0.3602], ["C", 0.0, 0.8333, 0.3602], ["C", 0.0, 0.3333, 0.3602], ["H", 0.1667, 0.6667, 0.3372], ["H", 0.3333, 0.0, 0.3372], ["H", 0.1667, 0.1667, 0.3372], ["H", 0.3333, 0.5, 0.3372], ["H", 0.5, 0.8333, 0.3372], ["H", 0.5, 0.3333, 0.3372], ["H", 0.6667, 0.6667, 0.3372], ["H", 0.8333, 0.0, 0.3372], ["H", 0.6667, 0.1667, 0.3372], ["H", 0.8333, 0.5, 0.3372], ["H", 0.0, 0.8333, 0.3372], ["H", 0.0, 0.3333, 0.3372], ["Si", 0.9997, 0.5004, 0.9989], ["Si", 0.1627, 0.8283, 0.0001], ["Si", 0.9975, 0.9924, 0.0012], ["Si", 0.1604, 0.3193, 0.0018], ["Si", 0.3339, 0.6657, 0.0013], ["Si", 0.3253, 0.1581, 0.0011], ["Si", 0.4895, 0.4942, 0.9988], ["Si", 0.6648, 0.8301, 0.9994], ["Si", 0.4973, 0.9961, 0.0011], ["Si", 0.6674, 0.3318, 0.9983], ["Si", 0.8284, 0.6602, 0.9988], ["Si", 0.8261, 0.1601, 0.9999], ["C", 0.1662, 0.6637, 0.0132], ["C", 0.3315, 0.9959, 0.014], ["C", 0.1627, 0.1587, 0.0159], ["C", 0.3258, 0.4943, 0.0135], ["C", 0.4985, 0.8311, 0.0143], ["C", 0.4962, 0.3299, 0.0114], ["C", 0.6604, 0.6603, 0.0123], ["C", 0.8315, 0.9961, 0.0133], ["C", 0.6623, 0.1634, 0.0135], ["C", 0.8325, 0.4968, 0.0131], ["C", 0.995, 0.8258, 0.0137], ["C", 0.9964, 0.3297, 0.0122], ["Si", 0.1665, 0.6661, 0.0542], ["Si", 0.3332, 0.9995, 0.0545], ["Si", 0.1659, 0.1651, 0.0554], ["Si", 0.332, 0.4991, 0.0544], ["Si", 0.4998, 0.8331, 0.0546], ["Si", 0.4998, 0.3331, 0.0534], ["Si", 0.6654, 0.6652, 0.0535], ["Si", 0.8329, 0.9991, 0.0541], ["Si", 0.6657, 0.1662, 0.0541], ["Si", 0.8334, 0.4995, 0.0538], ["Si", 0.9988, 0.8317, 0.0541], ["Si", 0.9991, 0.3329, 0.0538], ["C", 0.1667, 0.5, 0.0678], ["C", 0.3333, 0.8333, 0.0678], ["C", 0.1667, 1.0, 0.0678], ["C", 0.3333, 0.3333, 0.0678], ["C", 0.5, 0.6667, 0.0678], ["C", 0.5, 0.1667, 0.0678], ["C", 0.6667, 0.5, 0.0678], ["C", 0.8333, 0.8333, 0.0678], ["C", 0.6667, 1.0, 0.0678], ["C", 0.8333, 0.3333, 0.0678], ["C", 0.0, 0.6667, 0.0678], ["C", 0.0, 0.1667, 0.0678], ["Si", 0.1667, 0.5, 0.1086], ["Si", 0.3333, 0.8333, 0.1086], ["Si", 0.1667, 1.0, 0.1086], ["Si", 0.3333, 0.3333, 0.1086], ["Si", 0.5, 0.6667, 0.1086], ["Si", 0.5, 0.1667, 0.1086], ["Si", 0.6667, 0.5, 0.1086], ["Si", 0.8333, 0.8333, 0.1086], ["Si", 0.6667, 1.0, 0.1086], ["Si", 0.8333, 0.3333, 0.1086], ["Si", 0.0, 0.6667, 0.1086], ["Si", 0.0, 0.1667, 0.1086], ["C", 0.1667, 0.6667, 0.1222], ["C", 0.3333, 0.0, 0.1222], ["C", 0.1667, 0.1667, 0.1222], ["C", 0.3333, 0.5, 0.1222], ["C", 0.5, 0.8333, 0.1222], ["C", 0.5, 0.3333, 0.1222], ["C", 0.6667, 0.6667, 0.1222], ["C", 0.8333, 0.0, 0.1222], ["C", 0.6667, 0.1667, 0.1222], ["C", 0.8333, 0.5, 0.1222], ["C", 0.0, 0.8333, 0.1222], ["C", 0.0, 0.3333, 0.1222], ["Si", 0.1667, 0.6667, 0.1629], ["Si", 0.3333, 0.0, 0.1629], ["Si", 0.1667, 0.1667, 0.1629], ["Si", 0.3333, 0.5, 0.1629], ["Si", 0.5, 0.8333, 0.1629], ["Si", 0.5, 0.3333, 0.1629], ["Si", 0.6667, 0.6667, 0.1629], ["Si", 0.8333, 0.0, 0.1629], ["Si", 0.6667, 0.1667, 0.1629], ["Si", 0.8333, 0.5, 0.1629], ["Si", 0.0, 0.8333, 0.1629], ["Si", 0.0, 0.3333, 0.1629], ["C", 1.0, 0.5, 0.1764], ["C", 0.1667, 0.8333, 0.1764], ["C", 0.0, 0.0, 0.1764], ["C", 0.1667, 0.3333, 0.1764], ["C", 0.3333, 0.6667, 0.1764], ["C", 0.3333, 0.1667, 0.1764], ["C", 0.5, 0.5, 0.1764], ["C", 0.6667, 0.8333, 0.1764], ["C", 0.5, 1.0, 0.1764], ["C", 0.6667, 0.3333, 0.1764], ["C", 0.8333, 0.6667, 0.1764], ["C", 0.8333, 0.1667, 0.1764], ["Si", 1.0, 0.5, 0.2172], ["Si", 0.1667, 0.8333, 0.2172], ["Si", 0.0, 0.0, 0.2172], ["Si", 0.1667, 0.3333, 0.2172], ["Si", 0.3333, 0.6667, 0.2172], ["Si", 0.3333, 0.1667, 0.2172], ["Si", 0.5, 0.5, 0.2172], ["Si", 0.6667, 0.8333, 0.2172], ["Si", 0.5, 1.0, 0.2172], ["Si", 0.6667, 0.3333, 0.2172], ["Si", 0.8333, 0.6667, 0.2172], ["Si", 0.8333, 0.1667, 0.2172], ["C", 0.1667, 0.6667, 0.2308], ["C", 0.3333, 0.0, 0.2308], ["C", 0.1667, 0.1667, 0.2308], ["C", 0.3333, 0.5, 0.2308], ["C", 0.5, 0.8333, 0.2308], ["C", 0.5, 0.3333, 0.2308], ["C", 0.6667, 0.6667, 0.2308], ["C", 0.8333, 0.0, 0.2308], ["C", 0.6667, 0.1667, 0.2308], ["C", 0.8333, 0.5, 0.2308], ["C", 0.0, 0.8333, 0.2308], ["C", 0.0, 0.3333, 0.2308], ["H", 0.1667, 0.6667, 0.2539], ["H", 0.3333, 0.0, 0.2539], ["H", 0.1667, 0.1667, 0.2539], ["H", 0.3333, 0.5, 0.2539], ["H", 0.5, 0.8333, 0.2539], ["H", 0.5, 0.3333, 0.2539], ["H", 0.6667, 0.6667, 0.2539], ["H", 0.8333, 0.0, 0.2539], ["H", 0.6667, 0.1667, 0.2539], ["H", 0.8333, 0.5, 0.2539], ["H", 0.0, 0.8333, 0.2539], ["H", 0.0, 0.3333, 0.2539], ["O", 0.7166, 0.5605, 0.7614], ["O", 0.1631, 0.2852, 0.9671], ["O", 0.0036, 0.7033, 0.8585], ["O", 0.3725, 0.1508, 0.8742], ["O", 0.6689, 0.6756, 0.7162], ["O", 0.0208, 0.3462, 0.6714], ["O", 0.9964, 0.1766, 0.8693], ["Be", 0.5791, 0.9242, 0.7668], ["Be", 0.0641, 0.4595, 0.7465], ["O", 0.4655, 0.4125, 0.7302], ["Be", 0.893, 0.193, 0.9385], ["O", 0.6195, 0.1668, 0.9189], ["Be", 0.8497, 0.7602, 0.8997], ["O", 0.0398, 0.2897, 0.75], ["O", 0.1733, 0.9709, 0.7237], ["O", 0.8582, 0.1983, 0.6257], ["Be", 0.0558, 0.2746, 0.7811], ["O", 0.4114, 0.9995, 0.8233], ["O", 0.6994, 0.6897, 0.9171], ["Si", 0.3258, 0.3541, 0.809], ["Si", 0.3231, 0.8727, 0.8001], ["Be", 0.2256, 0.7027, 0.643], ["Si", 0.0066, 0.3381, 0.6372], ["Si", 0.1245, 0.9037, 0.7547], ["O", 0.6627, 0.8682, 0.6269], ["O", 0.8068, 0.1556, 0.9653], ["O", 0.9084, 0.6674, 0.8036], ["Si", 0.1383, 0.0567, 0.6988], ["O", 0.8923, 0.0225, 0.8138], ["O", 0.4172, 0.7967, 0.7862], ["O", 0.6843, 0.3757, 0.6263], ["O", 0.0862, 0.9442, 0.671], ["O", 0.3055, 0.1995, 0.6957], ["O", 0.1845, 0.8064, 0.6266], ["Be", 0.9606, 0.1841, 0.724], ["Si", 0.1322, 0.1423, 0.9478], ["Be", 0.7773, 0.6188, 0.9346], ["Si", 0.0398, 0.7608, 0.826], ["Be", 0.8405, 0.1478, 0.8674], ["O", 0.8408, 0.4208, 0.8646], ["O", 0.5534, 0.2823, 0.8418], ["O", 0.6741, 0.0298, 0.7894], ["Si", 0.6353, 0.0619, 0.7115], ["O", 0.5422, 0.4644, 0.882], ["O", 0.2106, 0.1472, 0.9176], ["Be", 0.582, 0.3303, 0.8076], ["Si", 0.1553, 0.4916, 0.6901], ["O", 0.3363, 0.343, 0.8438], ["Be", 0.6216, 0.8815, 0.8936], ["O", 0.5171, 0.8786, 0.9188], ["O", 0.5881, 0.7491, 0.8749], ["O", 0.1474, 0.3331, 0.6245], ["O", 0.7328, 0.3465, 0.8068], ["Be", 0.75, 0.3172, 0.8403], ["Si", 0.6667, 0.3792, 0.6613], ["Be", 0.4409, 0.6158, 0.6421], ["O", 0.3166, 0.4968, 0.8007], ["O", 0.1815, 0.4617, 0.9339], ["O", 0.4478, 0.4845, 0.9636], ["O", 0.0316, 0.4677, 0.714], ["Si", 0.0426, 0.0319, 0.8044], ["O", 0.2888, 0.1275, 0.9659], ["O", 0.0151, 0.9991, 0.9661], ["O", 0.7982, 0.3888, 0.6784], ["Si", 0.8036, 0.1115, 0.8108], ["O", 0.5379, 0.7021, 0.6689], ["Be", 0.5184, 0.8277, 0.9524], ["O", 0.5031, 0.0203, 0.6266], ["O", 0.9866, 0.1341, 0.9268], ["O", 0.8135, 0.1849, 0.7126], ["Si", 0.5603, 0.6176, 0.8953], ["O", 0.2656, 0.9283, 0.7732], ["Be", 0.5469, 0.0803, 0.6562], ["O", 0.5248, 0.2141, 0.6661], ["Si", 0.4508, 0.3222, 0.8628], ["Si", 0.947, 0.8607, 0.6494], ["Be", 0.6139, 0.8714, 0.658], ["O", 0.5297, 0.1283, 0.7159], ["O", 0.8609, 0.6196, 0.9052], ["O", 0.4198, 0.5723, 0.9141], ["O", 0.0151, 0.5229, 0.9636], ["O", 0.9858, 0.99, 0.626], ["O", 0.067, 0.5739, 0.9022], ["Si", 0.9433, 0.0578, 0.8945], ["Si", 0.6616, 0.6655, 0.6816], ["O", 0.1553, 0.2163, 0.8005], ["Si", 0.4973, 0.0149, 0.9293], ["O", 0.2185, 0.5746, 0.7573], ["O", 0.8243, 0.6539, 0.9645], ["O", 0.6363, 0.5088, 0.6712], ["O", 0.9298, 0.2725, 0.7989], ["Be", 0.4492, 0.1813, 0.6973], ["O", 0.0025, 0.7367, 0.7506], ["O", 0.4773, 0.5133, 0.6263], ["O", 0.4903, 0.9748, 0.9645], ["O", 0.8924, 0.3273, 0.9254], ["O", 0.8838, 0.7126, 0.6285], ["O", 0.4549, 0.3399, 0.7951], ["O", 0.9241, 0.4782, 0.7661], ["O", 0.2715, 0.4453, 0.6982], ["O", 0.5985, 0.9379, 0.735], ["Be", 0.3409, 0.3583, 0.7084], ["O", 0.3401, 0.6673, 0.6258], ["O", 0.7692, 0.0245, 0.8917], ["O", 0.5113, 0.6415, 0.7621], ["O", 0.0251, 0.1046, 0.7081], ["O", 0.3651, 0.676, 0.9642], ["O", 0.0809, 0.934, 0.8256], ["O", 0.8098, 0.808, 0.6709], ["Be", 0.8571, 0.3622, 0.7887], ["O", 0.757, 0.1589, 0.8414], ["Si", 0.3465, 0.5324, 0.945], ["Be", 0.439, 0.1087, 0.8457], ["Be", 0.8872, 0.3439, 0.6965], ["Si", 0.3599, 0.6206, 0.775], ["O", 0.174, 0.8356, 0.9656], ["Be", 0.3002, 0.0936, 0.9039], ["Si", 0.9404, 0.5684, 0.8814], ["O", 0.9496, 0.9126, 0.8922], ["O", 0.0449, 0.9797, 0.7721], ["Si", 0.0421, 0.4803, 0.9315], ["O", 0.0148, 0.4862, 0.6245], ["O", 0.3371, 0.9928, 0.9219], ["O", 0.6505, 0.8339, 0.965], ["O", 0.1792, 0.7472, 0.816], ["Be", 0.7324, 0.2729, 0.9405], ["Be", 0.257, 0.9777, 0.9517], ["O", 0.6052, 0.9975, 0.6764], ["Si", 0.5859, 0.5648, 0.7427], ["O", 0.679, 0.3347, 0.9638], ["O", 0.2078, 0.6369, 0.6725], ["Si", 0.8823, 0.6069, 0.7698]]}, "definitions": "The barrier for holes is the channel's valence edge less the insulator's, and that for electrons is the insulator's conduction edge less the channel's. By our own rule, the glass's valence edge passes over one filled level for every 20 anions, which in oxides usually puts it 0.2 to 0.7 eV under the highest, and with nitrogen can put it further. Its conduction edge passes over up to as many empty levels that are spread over fewer than ten atoms.", "run_times": ["r²SCAN and HSE06 on the channel's crystal (8 atoms): 8 s on 16 vCPUs (Intel Xeon).", "melt, quench and vibrations of the glass with PET-MAD, 6 runs (130 atoms): 3,384 to 3,526 s each on 4 vCPUs (AMD EPYC).", "r²SCAN relaxation of the glass in the DFT code, 6 runs (130 atoms): 120 to 765 s each on 16 vCPUs (AMD EPYC, Intel Xeon).", "levels of the glass in the DFT code, once with HSE06 and twice with dielectric-dependent PBE0, 6 runs (130 atoms): 273 to 659 s each on 16 vCPUs (AMD EPYC, Intel Xeon).", "melt and quench of the insulator on the channel with PET-MAD, 10 runs (300 atoms): 1,298 to 2,126 s each on 16 vCPUs (AMD EPYC).", "r²SCAN relaxation of the stack in the DFT code, 10 runs (396 atoms): 150 to 310 s each on 16 vCPUs (AMD EPYC, Intel Xeon)."]}